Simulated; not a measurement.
{"formula": "Ba2TlPb", "space_group": "P2_1/m", "property": "Bader charges", "method": {"name": "r²SCAN, with Bader's analysis of the density", "program": "our DFT code", "known_error": "In our tests on over 100 crystals, our DFT code's and VASP's mean charges of an element differed by 0.01 e in the median, and by about 0.3 e at most, in perchlorates, where our DFT code's match a calculation with all the electrons."}, "notes": ["A Bader charge is not an oxidation state: in a salt it's usually smaller, and in an alloy it also counts how the atoms share the space.", "Our own script averages the atoms' charges, and gives any maximum of the density on a bond between two like atoms of a non-metal or metalloid to those atoms.", "The values leave out spin–orbit coupling.", "The remaining notes are on the crystal's structure and ground state.", "The ground state's two gaps alone don't show whether spin–orbit coupling has inverted the bands.", "Without spin–orbit coupling, the gap in r²SCAN of a compound of Pb, Bi or Po can be far wider than the real one, as it is in PbTe and Bi₂Te₃.", "r²SCAN can choose the wrong magnetic order, or give one to a crystal that really has none."], "caution": "The crystal's structure or ground state is in some doubt; see the notes after the results.", "values": {"mean_charges_e": {"Ba": 1.2, "Tl": -1.02, "Pb": -1.38}, "mean_basin_volumes_Å3": {"Ba": 33.9, "Tl": 47.5, "Pb": 52.0}}, "structure": {"cell": {"a": 7.019, "b": 4.935, "c": 10.164, "beta": 108.02}, "sites": [["Ba", "2e", 0.1994, 0.25, 0.431], ["Ba", "2e", 0.7064, 0.25, 0.9329], ["Tl", "2e", 0.6304, 0.25, 0.2893], ["Pb", "2e", 0.1407, 0.25, 0.7863]], "relaxed_in": "r²SCAN", "starting_structure": "a calculated one from the Alexandria database"}, "ground_state": {"method": "r²SCAN", "program": "our DFT code", "energy_above_hull_meV_per_atom": 0, "magnetic_order": "antiferromagnetic"}, "notes_on_the_results": {"notes": ["The remaining notes are on the crystal's structure and ground state.", "Learned potentials relaxed some other structures of this formula and put them higher, and DFT didn't calculate them, so one may still be lower."]}, "run_times": {"this_property": ["Our DFT code, r²SCAN single point with Bader charges (8 atoms, 120 k-points, spin-polarised): 60 s on 16 vCPUs (Intel Xeon)."]}}